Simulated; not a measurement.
{"formula": "K5AgBr6", "space_group": "C2/m", "property": "effective masses", "method": {"name": "r²SCAN+rVV10 without spin–orbit coupling or phonons, as the bare bands' conductivity masses, averaged over each edge's carriers at 300 K", "program": "The DFT code and BoltzTraP2 26.3.1", "known_error": "We have no test on bands as narrow as its holes', whose masses depend strongly on the functional, and whose real carriers often hop as small polarons, while in our tests the electrons' masses of 12 semiconductors were 8% off HSE06's."}, "notes": ["A carrier's mass is the harmonic mean over directions.", "The distance to the next band is the least at one k-point, among the states within 0.1 eV of the edge.", "Values are capped at 50 mₑ. A heavier mass is only rough, and the interpolation's noise can make it far too light.", "Coordinates of k are in the reciprocal axes of the conventional cell.", "The remaining notes are on the crystal's structure and ground state.", "r²SCAN+rVV10 puts Cu's and Ag's filled d levels too high, so such a compound's gap is typically 1 to 2 eV too narrow, and can close."], "structure": {"cell": {"a": 7.828, "b": 13.585, "c": 7.814, "beta": 109.52}, "sites": [["K", "2a", 0, 0, 0], ["K", "4g", 0, 0.3293, 0], ["K", "4h", 0, 0.1659, 0.5], ["Ag", "2d", 0, 0.5, 0.5], ["Br", "4i", 0.2712, 0, 0.7344], ["Br", "8j", 0.2355, 0.3435, 0.7372]], "relaxed_in": "r²SCAN+rVV10", "starting_structure": "a calculated one from the Alexandria database"}, "values": {"electron_mass_mₑ": 0.42, "electron_masses_by_direction_mₑ": {"at 15° from [101]": 0.4, "at 15° from [10−1]": 0.42, "along b": 0.43}, "electron_density_of_states_mass_mₑ": 0.41, "effective_density_of_conduction_states_at_300_K_per_cm3": 6.5e+18, "conduction_bottom_at": "Γ", "distance_to_the_next_conduction_band_eV": 2.3, "hole_mass_mₑ": 12, "hole_masses_by_direction_mₑ": {"along [10−1]": 6.1, "along [101]": 14, "along b": "over 50"}, "hole_density_of_states_mass_mₑ": 12, "effective_density_of_valence_states_at_300_K_per_cm3": 1e+21, "valence_top_at": "zone-boundary point k = (0, 0, 0.5)", "distance_to_the_next_valence_band_eV": 0.01}, "ground_state": {"method": "r²SCAN+rVV10", "program": "dft", "energy_above_hull_meV_per_atom": 27, "magnetic_order": "none"}, "notes_on_the_results": {"notes": ["Holes, whose edge lies at the zone-boundary point k = (0, 0, 0.5): 6.14 mₑ along [10−1], 14.4 along [101] and 55 along b, with a harmonic mean of 12.0. Their density-of-states mass, with all bands and valleys, is 11.7 mₑ. At the edge's own wavevector, the next band lies 0.13 eV lower. Among the states within 0.1 eV of the edge, that vertical distance falls to about 0.01 eV."]}, "run_times": {"this_property": ["r²SCAN+rVV10 single point with band energies, 5 runs (12 atoms, 3×3×3 k-mesh): from 4 s (bands at 46 k-points) to 17 s (bands at 288 k-points) on 16 vCPUs, summing to 43 s.", "r²SCAN+rVV10 single point with band energies (12 atoms, 3×3×3 k-mesh, bands at 5 k-points): 10 s on 4 vCPUs (Intel Xeon).", "BoltzTraP2, band interpolation and Boltzmann transport (12 atoms, 3 bands, 419 irreducible k-points): 12 s on 4 vCPUs (AMD EPYC).", "Together these used 13 vCPU-minutes."]}}